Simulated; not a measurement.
{"formula": "Ag2SnSe3", "space_group": "Imm2", "property": "surface energy and work function", "of": {"face": "(0 1 0)", "termination": "AgSe, with SnSe at 2.10 Å beneath it as cut"}, "method": {"name": "r²SCAN+rVV10 on a slab", "program": "dft", "known_error": "In our r²SCAN tests, work functions were 0.2 eV too low on average and up to 0.7 (37 faces of 16 crystals), and five elements' mean surface energies within 21% of measurement; compounds' are untested."}, "notes": ["The surface stress is rough: in our test on one face of a metal, it went from 0.8 to 1.9 N/m with the mesh and the thickness.", "The cut breaks 7.7 Ag–Se (2.63 Å) bonds per nm², for the two new faces together.", "The slab is bare and stoichiometric. A learned potential (PET-OMat) chose its cut and starting positions, from which r²SCAN+rVV10 relaxed it. A reconstruction may have been missed, and no other thickness was tried.", "The values leave out spin–orbit coupling.", "The remaining notes are on the crystal's structure and ground state.", "r²SCAN+rVV10 puts Cu's and Ag's filled d levels too high, so such a compound's gap is typically 0.6 to 1.1 eV too narrow, and can close."], "caution": "Some of these results are doubtful; see the notes after them.", "structure": {"cell": {"a": 4.216, "b": 12.638, "c": 6.156}, "sites": [["Ag", "4d", 0, 0.3357, 0], ["Sn", "2a", 0, 0, 0.0338], ["Se", "2b", 0, 0.5, 0.2707], ["Se", "4d", 0, 0.1679, 0.2512]], "relaxed_in": "r²SCAN+rVV10", "starting_structure": "a calculated one from the Open Quantum Materials Database", "slab": {"atoms": 18, "thickness_A": 19.0, "surface_cell": {"a": 4.22, "b": 6.16, "gamma": 90.0}}}, "values": {"surface_energy_J_per_m2": 0.33, "work_function_eV": 5.11, "tensile_surface_stress_averaged_over_directions_N_per_m": -0.2, "outer_atoms_move_out_from_slab_middle_A": {"Ag": -0.67, "Se": 0.09}}, "ground_state": {"method": "r²SCAN+rVV10", "program": "dft", "energy_above_hull_meV_per_atom": 34, "magnetic_order": "none"}, "notes_on_the_results": {"notes": ["The atoms of so soft a crystal can stay where the learned potential left them, with forces under the limit, so the outer atoms' moves are unsure.", "The remaining notes are on the crystal's structure and ground state.", "Another structure of this formula, one built by analogy in space group Cc, lies 16 meV per atom below the crystal."]}, "run_times": {"this_property": ["The learned potential PET-OMat, first guess at the structure, which DFT may not use (6 atoms): 10 s on 4 vCPUs (AMD EPYC).", "The learned potential PET-OMat, screening and relaxations of candidate slabs, 3 runs (at most 112 atoms): from 36 s (1 face) to 3.1 min (14 faces) on 16 vCPUs (AMD EPYC), summing to 4.8 min.", "r²SCAN+rVV10 relaxation in a fixed cell, 5 runs (cell with vacuum): from 49 s (18 atoms, 54 k-points, 5 steps) to 6.5 min (48 atoms, 20 k-points, 11 steps) on 16 vCPUs (AMD EPYC), summing to 17 min.", "r²SCAN+rVV10 single point, 10 runs: from 37 s (6 atoms, 1,287 k-points) to 3.0 min (48 atoms, 40 k-points, cell with vacuum) on 16 vCPUs, summing to 16 min.", "r²SCAN+rVV10 single point with band energies (24 atoms, 72 k-points, bands at 20 k-points, cell with vacuum): 2.7 min on 16 vCPUs (AMD EPYC).", "Together these used 11 vCPU-hours.", "These runs were for 5 cuts of its faces together."]}}